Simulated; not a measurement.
{"formula": "La5Ag", "space_group": "P4/mmm", "property": "Bader charges", "method": {"name": "r²SCAN, with Bader's analysis of the density", "program": "our DFT code", "known_error": "In our tests on over 100 crystals, our DFT code's and VASP's mean charges of an element differed by 0.01 e in the median, and by about 0.3 e at most, in perchlorates, where our DFT code's match a calculation with all the electrons."}, "notes": ["Sites are numbered by element in the order of the structure's list, and are given only where an element's atoms differ by 0.05 e or more.", "A Bader charge is not an oxidation state: in a salt it's usually smaller, and in an alloy it also counts how the atoms share the space.", "Our own script averages the atoms' charges, and gives any maximum of the density on a bond between two like atoms of a non-metal or metalloid to those atoms.", "The remaining notes are on the crystal's structure and ground state.", "r²SCAN can give a metal moments that are too large, or that the real one lacks, and can choose the wrong order."], "caution": "Some of these results are doubtful; see the notes after them.", "structure": {"cell": {"a": 3.825, "c": 14.322}, "sites": [["La", "1a", 0, 0, 0], ["La", "2g", 0, 0, 0.368], ["La", "2h", 0.5, 0.5, 0.1827], ["Ag", "1d", 0.5, 0.5, 0.5]], "relaxed_in": "r²SCAN", "starting_structure": "a calculated one from the Alexandria database"}, "values": {"mean_charges_e": null}, "ground_state": {"method": "r²SCAN", "program": "our DFT code", "energy_above_hull_meV_per_atom": 0, "magnetic_order": "antiferromagnetic"}, "notes_on_the_results": {"notes": ["A run for this analysis departs from the ground state's: the energy differs by over 25 meV per atom and a moment differs by 0.32 μB. So one of the two isn't converged, or they are in different states. For that reason its figures, which follow, don't count as the crystal's values.", "Bader charges, in e, as each element's mean: La +0.27 and Ag −1.37.", "Where an element's atoms differ, their charges by site are: La1 +0.01, La2 +0.71 and La3 −0.03.", "The atoms' regions have mean volumes, in Å³, of: La 35.5 and Ag 31.9."]}, "run_times": {"this_property": ["Our DFT code, r²SCAN single point with Bader charges, 2 runs (6 atoms, 486 k-points, spin-polarised): 3.5 to 4.1 min each on 4 vCPUs (AMD EPYC)."]}}